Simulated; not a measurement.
{"formula": "PbZrO3", "space_group": "P4mm", "property": "dielectric response", "method": {"name": "r²SCAN perturbation theory, at 0 K", "program": "dft", "known_error": "In our tests of r²SCAN on salts of Pb or Bi, without spin–orbit coupling, no electronic permittivity under 10 was compared with a measurement."}, "notes": ["r²SCAN can greatly overstate the polar distortion of a salt of Pb or Bi, and the frequencies and the static permittivity may then be well off.", "The indices and the reflectance, at normal incidence, hold well below the gap and above the vibrations, and the polarisability is by Clausius and Mossotti's relation. A single permittivity is a mean over directions, and the single index and the reflectance follow from the mean electronic permittivity. The principal indices are listed lowest first, and the birefringence is their spread.", "Tensors have x along a and y in the plane of a and b, and a Born tensor is that of the atom at its site's listed position, with a row for each direction of the field. An element's sites are numbered in the structure's order.", "The listed frequencies are harmonic, at Γ and transverse, with each degenerate set given once, and a negative one is imaginary. Stability away from Γ wasn't calculated.", "The remaining notes are on the crystal's structure and ground state.", "The gap in r²SCAN is typically 20 to 30% too narrow, by our tests.", "With spin–orbit coupling a gap in r²SCAN is usually too narrow, so it needn't be nearer the real one than the gap without."], "caution": "The crystal's structure or ground state is in some doubt; see the notes after the results.", "values": {"static_permittivity": null, "electronic_permittivity": 5.55, "ionic_permittivity": null, "refractive_index": 2.35, "principal_refractive_indices": [2.313, 2.375, 2.375], "birefringence": 0.062, "reflectance_below_the_gap": 0.163, "electronic_polarisability_Å3_per_formula_unit": 10.5, "static_permittivity_tensor": null, "electronic_permittivity_tensor": [[5.64, 0, 0], [0, 5.64, 0], [0, 0, 5.35]], "born_charges_e": [{"site": "Pb", "mean": 3.5, "tensor": [[3.86, 0, 0], [0, 3.86, 0], [0, 0, 2.78]]}, {"site": "Zr", "mean": 5.58, "tensor": [[5.46, 0, 0], [0, 5.46, 0], [0, 0, 5.81]]}, {"site": "O1", "mean": -2.98, "tensor": [[-2.22, 0, 0], [0, -2.22, 0], [0, 0, -4.49]]}, {"site": "O2", "mean": -3.05, "tensor": [[-2.73, 0, 0], [0, -4.38, 0], [0, 0, -2.05]]}], "infrared_active_frequencies_cm-1": [-63, 140, 195, 213, 280, 536, 556], "permittivity_that_each_adds": null, "other_optical_frequencies_cm-1": [267], "highest_polar_longitudinal_frequency_cm-1": 700}, "measured": ["Measured on PbZrO3 (Pbam): electronic permittivity 4.8.", "Measured on PbZrO3 (Pbam): refractive index 2.2 (at 589 nm, greatest principal value).", "Measured on PbZrO3 (Pbam): refractive index 2.18 (at 589 nm, middle principal value).", "Measured on PbZrO3 (Pbam): refractive index 2.16 (at 589 nm, least principal value)."], "structure": {"cell": {"a": 4.134, "c": 4.281}, "sites": [["Pb", "1a", 0, 0, 0], ["Zr", "1b", 0.5, 0.5, 0.4279], ["O", "1b", 0.5, 0.5, 0.8878], ["O", "2c", 0.5, 0, 0.3483]], "relaxed_in": "r²SCAN", "starting_structure": "a calculated one from the Open Quantum Materials Database"}, "ground_state": {"method": "r²SCAN", "program": "dft", "energy_above_hull_meV_per_atom": 48, "magnetic_order": "none"}, "notes_on_the_results": {"notes": ["The static permittivity is too unsure to count as a result. A vibration at Γ is imaginary, at 63i cm⁻¹, so in r²SCAN the crystal would distort, unless zero-point motion or heat holds it. The ions' response holds only at a minimum. Moving the atoms along the vibration at 63i cm⁻¹ would lower the space group to Cm or Pm, or further, depending on how its components are combined. From the electrons and the real vibrations alone, the static permittivity would be 22.9 in the plane of a and b and 21.2 along c, with a mean of 22.3. That leaves out a polar vibration that came out imaginary or at zero, so a real crystal's value may be far higher for a field along that vibration's dipole.", "The lowest optical vibration's kinetic energy is 51% O, 34% Pb and 14% Zr, and the highest one's 95% O.", "By site, the lowest vibration's kinetic energy is 34% Pb, 27% O2, 24% O1 and 14% Zr.", "The remaining notes are on the crystal's structure and ground state.", "Another structure of this formula, a measured one (COD 2003071) in space group Pbam, lies 14 meV per atom below the crystal."]}, "run_times": {"this_property": ["r²SCAN DFPT Γ-point phonons, permittivity and Born charges with their ground state (5 atoms, 128 k-points, further k-points of its own for the field's response): 22 s on 4 vCPUs (AMD EPYC)."]}}